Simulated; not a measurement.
{"formula": "Y9In3N2", "space_group": "P-3m1", "property": "surface energy and work function", "of": {"face": "(1 0 -1 0)", "terminations": ["YIn, with 2 Y at 1.01 Å beneath it as cut", "2 Y, with YInN at 0.98 Å, 2 Y at 1.95 Å and YInN at 2.93 Å beneath it as cut"]}, "method": {"name": "r²SCAN on a slab", "program": "dft", "known_error": "In our r²SCAN tests on four faces of Fe and Ni, work functions were 0.25 to 1.0 eV too low, and Fe's mean surface energy matched measurement; other magnets' are untested."}, "notes": ["The slab was started in the crystal's magnetic order, and no other was tried at the face.", "The surface stress is rough: in our test on one face of a metal, it went from 0.8 to 1.9 N/m with the mesh and the thickness.", "The cut breaks 17.4 Y–In (3.42 to 3.44 Å), 17.4 Y–Y (3.38 to 3.51 Å) and 1.7 Y–N (2.40 Å) bonds per nm², for the two new faces together.", "The slab's two sides differ, so its energy and stress are their means, and any pair of numbers is in the order of the terminations.", "The slab is bare and stoichiometric. A learned potential (PET-OMat) chose its cut and starting positions, from which r²SCAN relaxed it, with its middle held. A reconstruction may have been missed, and no other thickness was tried."], "caution": "The crystal's structure or ground state is in some doubt; see the notes after the results.", "structure": {"cell": {"a": 6.844, "c": 8.401}, "sites": [["Y", "3e", 0.5, 0, 0], ["Y", "6i", 0.1703, 0.8297, 0.3287], ["In", "1a", 0, 0, 0], ["In", "2d", "1/3", "2/3", 0.6653], ["N", "2d", "1/3", "2/3", 0.1629]], "relaxed_in": "r²SCAN", "starting_structure": "a calculated one from the Alexandria database", "slab": {"atoms": 28, "thickness_A": 11.9, "surface_cell": {"a": 6.84, "b": 8.4, "gamma": 90.0}}}, "values": {"mean_surface_energy_J_per_m2": 1.16, "work_function_eV": [3.41, 3.18], "mean_tensile_surface_stress_averaged_over_directions_N_per_m": 1.1, "outer_atoms_move_out_from_slab_middle_A": [{"Y": -0.14, "In": -0.27}, {"Y": -0.01}]}, "ground_state": {"method": "r²SCAN", "program": "dft", "energy_above_hull_meV_per_atom": 41, "magnetic_order": "ferromagnetic", "kind_of_order_is_decided_in_this_method": false}, "notes_on_the_results": {"notes": ["Another cut of this face gives 1.16 J/m².", "The remaining notes are on the crystal's structure and ground state.", "The magnetic order is undecided, since a rougher run with opposed spins, which are slight within the atomic spheres, ended near or below parallel spins and wasn't followed up. DFT often gives a metal weak moments that the real one lacks, so this one's may not be real."]}, "run_times": {"this_property": ["The learned potential PET-OMat, first guess at the structure, which DFT may not use (14 atoms): 11 s on 4 vCPUs (Intel Xeon).", "The learned potential PET-OMat, screening and relaxations of candidate slabs, 3 runs (at most 96 atoms): from 34 s (1 face) to 2.2 min (13 faces) on 16 vCPUs, summing to 4.1 min.", "r²SCAN relaxation in a fixed cell, 4 runs (spin-polarised, cell with vacuum, 5 steps): from 48 s (28 atoms, 36 k-points) to 7.5 min (42 atoms, 36 k-points) on 16 vCPUs (AMD EPYC), summing to 16 min.", "r²SCAN single point, 8 runs (spin-polarised): from 30 s (14 atoms, 8×8×8 k-mesh) to 9.8 min (42 atoms, 64 k-points, cell with vacuum) on 16 vCPUs, summing to 32 min.", "Together these used 14 vCPU-hours.", "These runs were for 4 cuts of its faces together."]}}